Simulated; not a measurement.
{"formula": "PtS2", "space_group": "P-3m1", "property": "a first look at the phonon spectrum and its stability", "method": {"name": "harmonic phonons in a learned potential, starting from the crystal as relaxed in r²SCAN+rVV10", "program": "the learned potential PET-MAD", "settings": {"potential": "PET-MAD"}, "run_in": "PET-MAD", "by_quantity": ["standard entropy: PET-MAD, harmonic, on a structure that the potential relaxed and DFT didn't, at 298 K", "heat capacity: PET-MAD, harmonic, at constant volume, on a structure that the potential relaxed and DFT didn't, at 298 K", "highest phonon at Γ without LO–TO splitting: PET-MAD, harmonic, on a structure that the potential relaxed and DFT didn't"], "in_general": "The potential, and not DFT, relaxes the crystal. Force constants come from moving each atom in a supercell. A potential has no electric fields or spins, so the LO–TO splitting is missing. In PET-MAD, 14 of 217 non-magnetic crystals known at room temperature have imaginary modes, and nine in ten of the stable ones' entropies lie within 8% of measured ones (CRC Handbook; Robie and Hemingway, 1995). The potential gives the forces, and no DFT is run. Our own scripts relax the crystal, and find the force constants and frequencies at the calculated wavevectors. phonopy interpolates, and the scripts sum over its modes.", "caveats": ["The potential has no electric fields, so a polar insulator's LO–TO splitting is missing, and the top of its spectrum may be too low. PET-MAD learned no dispersion forces, so the low modes that move whole layers, chains or molecules are unsure."]}, "notes": ["Harmonic phonons in the learned potential PET-MAD, which learned r²SCAN, from moving each atom in a supercell at least 16 Å across. The potential itself relaxed the crystal, to 19.41 Å³ per atom, and every value here is for that structure, which DFT didn't relax. The potential has no electric fields, so a polar insulator's LO–TO splitting is missing, and the top of its spectrum may be too low. PET-MAD learned no dispersion forces, so the low modes that move whole layers, chains or molecules are unsure.", "Dispersion: every mode's frequency in cm⁻¹ along three lines from Γ, in the reciprocal axes of the conventional cell, up to the wave that doubles the primitive cell. A point with * is interpolated."], "structure": {"cell": {"a": 3.552, "c": 5.127}, "sites": [["Pt", "1a", 0, 0, 0], ["S", "2d", "1/3", "2/3", 0.2391]], "relaxed_in": "r²SCAN+rVV10", "starting_structure": "a measured one from the Crystallography Open Database"}, "values": {"has_no_imaginary_phonon_by_a_learned_potential": true, "lowest_optical_phonon_at_Γ_(negative_if_imaginary)_by_a_learned_potential_in_cm⁻¹": 297, "highest_phonon_at_Γ_without_the_LO_shift_by_a_learned_potential_in_cm⁻¹": 339, "lowest_phonon_among_the_waves_that_double_the_cell_(negative_if_imaginary)_by_a_learned_potential_in_cm⁻¹": 30, "most_imaginary_phonon_(negative_or_0_if_there_is_none)_by_a_learned_potential_in_cm⁻¹": 0, "top_of_the_phonon_spectrum_by_a_learned_potential_in_cm⁻¹": 350, "mean_phonon_frequency_by_a_learned_potential_in_cm⁻¹": 246, "ratio_of_the_lowest_phonon_gap's_upper_edge_to_its_lower_(1_if_there_is_no_gap)_by_a_learned_potential": 1.53, "zero-point_energy_by_a_learned_potential_in_meV_per_atom": 45.8, "vibrational_entropy_at_298_K_by_a_learned_potential_in_J/(K·mol_of_atoms)": 25.7, "harmonic_heat_capacity_at_298_K_by_a_learned_potential_in_J/(K·mol_of_atoms)": 21.9}, "notes_on_the_results": {"notes": ["Stability: no mode is imaginary at the wavevectors that were calculated, and the interpolation finds none between them, though it can miss a weak instability to a uniform strain.", "At Γ the optical modes are at 297 (×2), 318 (×2), 328 and 339 cm⁻¹. The whole spectrum's top is 350 cm⁻¹.", "On the zone's boundary, where a wave doubles the cell, the lowest mode at each point is 30 cm⁻¹ at A, 108 cm⁻¹ at L and 111 cm⁻¹ at M. The softest has 78% of its kinetic energy on Pt and 22% on S, and moves the atoms mostly perpendicular to c.", "Branches, with each element's share of their kinetic energy: 3 from 0 to 184 cm⁻¹ (83% Pt, 17% S); 6 from 280 to 350 cm⁻¹ (92% S). The gap between them is 96 cm⁻¹ wide, and the frequency of its upper edge is 1.53 times that of its lower edge.", "The mean frequency is 246 cm⁻¹. By element it is 146 for Pt and 297 for S. At 298 K the root-mean-square displacement along one axis, averaged over all directions, is 0.076 Å for Pt and 0.085 Å for S.", "The zero-point energy is 45.8 meV per atom, and the vibrational free energy, with it, is 8 meV per atom at 298 K, −100 at 600 K and −302 at 1000 K. At 298 K the entropy is 25.7 and the heat capacity at constant volume 21.9 J/(K·mol of atoms), which is 88% of 3R. These leave out anharmonicity, thermal expansion and any part of the electrons or spins.", "Along (ζ, 0, 0), ζ = 0: 0 (×3), 297 (×2), 318 (×2), 328, 339; ζ = 1/8*: 23, 37, 63, 300, 303, 313, 320, 328, 339; ζ = 1/4*: 58, 76, 120, 300, 301, 308, 318, 332, 344; ζ = 3/8*: 94, 112, 165, 287, 289, 313, 315, 331, 346; ζ = 1/2: 111, 127, 184, 280, 286, 310, 319, 329, 343.", "Along (ζ, ζ, 0), ζ = 0: as above; ζ = 1/6: 62, 98, 131, 299, 304, 311, 319, 321, 346; ζ = 1/4*: 97, 140, 165, 285, 299, 300, 316, 325, 350; ζ = 1/3: 109, 163 (×2), 285 (×2), 290, 325 (×2), 350; ζ = 1/2: 111, 127, 184, 280, 286, 310, 319, 329, 343.", "Along (0, 0, ζ), ζ = 0: as above; ζ = 1/8*: 13 (×2), 17, 294 (×2), 321 (×2), 327, 341; ζ = 1/4*: 23 (×2), 31, 291 (×2), 326, 327 (×2), 345; ζ = 3/8*: 28 (×2), 39, 291 (×2), 324, 331 (×2), 349; ζ = 1/2: 30 (×2), 42, 291 (×2), 323, 332 (×2), 350."]}, "run_times": {"this_calculation": ["The learned potential PET-MAD, relaxation, and finite-displacement phonons in a supercell (216 atoms, 18 displacements): 22 s on 4 vCPUs (AMD EPYC).", "phonopy, phonon spectrum and thermal properties from given force constants (3 atoms): 2 s on 4 vCPUs (Intel Xeon).", "phonopy, phonon dispersion from given force constants (3 atoms): 2 s on 4 vCPUs (Intel Xeon).", "Together these used 1.7 vCPU-minutes."]}}